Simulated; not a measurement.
{"formula": "LuSF", "space_group": "R-3m", "property": "spin–orbit splittings at the band edges", "method": {"name": "r²SCAN with spin–orbit coupling", "program": "dft", "known_error": "In our tests on 11 semiconductors with no atom heavier than tellurium, r²SCAN's split-off energies were typically 5% under the measured ones (in Carrier and Wei, arXiv:cond-mat/0403409), while its gaps are usually too narrow, and its spin splittings have had only one test against measurement (Sakano et al., arXiv:1205.3005)."}, "notes": ["The bands, and so the gap, were made self-consistent with spin–orbit coupling, with no atom moved.", "The crystal has an inversion, which with time reversal keeps every level twofold, so no band's spins are split.", "r²SCAN puts lutetium's filled 4f level too high, so it may form the valence top here or mix into it, where a real crystal's doesn't.", "Coordinates of k are in the reciprocal axes of the conventional cell.", "The remaining notes are on the crystal's structure and ground state.", "A real form can lie above another if it is made at high pressure or temperature. DFT can also misrank two forms, as r²SCAN puts rutile above anatase, and hcp Co above bcc.", "The gap in r²SCAN is typically 20 to 30% too narrow, by our tests."], "caution": "The crystal's structure or ground state is in some doubt; see the notes after the results.", "values": {"r²SCAN_gap_without_the_coupling_eV": 2.72, "r²SCAN_gap_with_the_coupling_eV": 2.67, "valence_top_at": "Γ", "conduction_bottom_at": "zone-boundary point k = (0, 0.5, 1)", "valence_spin_splitting_meV": 0, "valence_spin_splitting_coefficient_α_eV_Å": 0, "conduction_spin_splitting_meV": 0, "conduction_spin_splitting_coefficient_α_eV_Å": 0}, "structure": {"cell": {"a": 3.913, "c": 24.841}, "sites": [["Lu", "3a", 0, 0, 0], ["Lu", "3b", 0, 0, 0.5], ["S", "6c", 0, 0, 0.1088], ["F", "6c", 0, 0, 0.3189]], "relaxed_in": "r²SCAN", "starting_structure": "a measured one from the Crystallography Open Database"}, "ground_state": {"method": "r²SCAN", "program": "dft", "energy_above_hull_meV_per_atom": 22, "magnetic_order": "none"}, "notes_on_the_results": {"notes": ["Without the coupling, neither edge is a threefold level that lies clear of the other bands, so no split-off energy is given.", "The remaining notes are on the crystal's structure and ground state.", "The crystal lies 22 meV per atom above another structure of this formula, one from our own calculations in space group Pnma."]}, "run_times": {"this_property": ["r²SCAN+SOC single point with band energies (6 atoms, 100 k-points, with a search for the band edges over many further k-points): 7 s on 16 vCPUs (AMD EPYC)."]}}